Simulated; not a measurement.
{"formula": "HfNi9Zn2", "space_group": "P4/mmm", "property": "Bader charges", "method": {"name": "r²SCAN, with Bader's analysis of the density", "program": "our DFT code", "known_error": "In our tests on over 100 crystals, our DFT code's and VASP's mean charges of an element differed by 0.01 e in the median, and by about 0.3 e at most, in perchlorates, where our DFT code's match a calculation with all the electrons."}, "notes": ["Sites are numbered by element in the order of the structure's list, and are given only where an element's atoms differ by 0.05 e or more.", "A Bader charge is not an oxidation state: in a salt it's usually smaller, and in an alloy it also counts how the atoms share the space.", "Our own script averages the atoms' charges, and gives any maximum of the density on a bond between two like atoms of a non-metal or metalloid to those atoms.", "Electrons between the atoms, as in an electride, count as an atom's unless the density has a maximum there.", "The values leave out spin–orbit coupling.", "The remaining notes are on the crystal's structure and ground state.", "r²SCAN can give a metal moments that are too large, or that the real one lacks, and can choose the wrong order."], "caution": "The crystal's structure or ground state is in some doubt; see the notes after the results.", "structure": {"cell": {"a": 3.615, "c": 10.611}, "sites": [["Hf", "1a", 0, 0, 0], ["Ni", "1c", 0.5, 0.5, 0], ["Ni", "2e", 0, 0.5, 0.5], ["Ni", "2h", 0.5, 0.5, 0.3376], ["Ni", "4i", 0, 0.5, 0.178], ["Zn", "2g", 0, 0, 0.3401]], "relaxed_in": "r²SCAN", "starting_structure": "a calculated one from the Alexandria database"}, "values": {"mean_charges_e": {"Hf": 1.59, "Ni": -0.25, "Zn": 0.31}, "charges_of_unlike_sites_e": {"Ni1": -0.54, "Ni2": -0.11, "Ni3": -0.09, "Ni4": -0.32}, "mean_basin_volumes_Å3": {"Hf": 11.7, "Ni": 11.8, "Zn": 10.6}}, "ground_state": {"method": "r²SCAN", "program": "our DFT code", "energy_above_hull_meV_per_atom": 22, "magnetic_order": "ferromagnetic", "kind_of_order_is_decided_in_this_method": false}, "notes_on_the_results": {"notes": ["The remaining notes are on the crystal's structure and ground state.", "The magnetic order is undecided, since the lowest states are too close to rank with confidence."]}, "run_times": {"this_property": ["Our DFT code, r²SCAN single point with Bader charges (12 atoms, 784 k-points, spin-polarised): 2.0 min on 16 vCPUs (Intel Xeon)."]}}